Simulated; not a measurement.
{"formula": "HfPtAu", "space_group": "P4/mmm", "property": "optical response and colour of a metal", "method": {"name": "r²SCAN", "program": "dft", "known_error": "In our tests on 21 metals, its reflectance near 633 nm missed the measured one by 4 percentage points in the median, but by 19 to 28 in copper, TiN and AuAl₂, and in an earlier test by 38 in VN."}, "notes": ["The spectrum is that of independent particles, without local fields or spin–orbit coupling. The free electrons' damping isn't calculated, but taken as 0.1 eV. The transitions between bands are smeared by 0.1 eV, and their lifetimes, which would smooth peaks and dips, are left out.", "A reflectance is a flat surface's at normal incidence, and the colour is that of its mirror reflection in daylight. They and ε are means over polarisations. The film is free-standing and has that mean ε, and the sunlight is AM1.5G. The sphere is far smaller than the wavelength, and a value for a range is a mean over photon energy. The dip is the lowest clear local minimum from 390 to 750 nm, and its place is only rough.", "r²SCAN puts the filled d bands of Au too high, so any transitions from them begin too low, in a true metal by some tenths of an eV.", "The lowest plasmon is taken as the first energy at which ε₁ rises through zero with an ε₂ under 2, or under 5 if that zero is sharp. The strongest peak of energy loss can lie far higher. Over 8 eV ε₁ often grazes zero, so the plasmon can be many eV wide, and another zero could have counted. Its energy hasn't been tested against measurement."], "values": {"unscreened_plasma_energy_of_free_electrons_eV": 4.35, "least_unscreened_plasma_energy_over_polarisations_eV": 3.49, "polarisation_of_plasmon_and_onset": "across c", "lowest_plasmon_eV": 11.7, "interband_onset_eV": null, "reflectance_percent": {"450 nm": 47, "550 nm": 39, "633 nm": 36, "650 nm": 36}, "permittivity_at_633_nm": {"ε1": 12, "ε2": 8.7}, "dip_in_reflectance": {"wavelength_nm": 680, "reflectance_percent": 35}, "interband_ε2": {"0.5 eV": 5.3, "0.75 eV": 5.7, "1 eV": 8.7, "1.25 eV": 14, "1.5 eV": 11, "2 eV": 8.7, "3 eV": 18, "5 eV": 15}, "colour_CIELAB": {"L*": 69, "a*": -1, "b*": -8, "C*": 8}, "sunlight_absorbed_by_an_opaque_piece_percent": 55, "daylight_through_a_10_nm_film_percent": 35, "width_of_hyperbolic_range_eV": 0.0, "absorption_of_a_small_sphere_in_water_um2_per_um3": {"400 to 700 nm": 7.7, "700 to 1350 nm": 7.2}, "mean_interband_ε2_from_800_to_2500_nm": 9.1}, "structure": {"cell": {"a": 3.501, "c": 8.646}, "sites": [["Hf", "1a", 0, 0, 0], ["Hf", "1d", 0.5, 0.5, 0.5], ["Pt", "2g", 0, 0, 0.337], ["Au", "2h", 0.5, 0.5, 0.1647]], "relaxed_in": "r²SCAN", "starting_structure": "a calculated one from the Open Quantum Materials Database"}, "ground_state": {"method": "r²SCAN", "program": "dft", "energy_above_hull_meV_per_atom": 44, "magnetic_order": "none"}, "notes_on_the_results": {"notes": ["The free electrons' plasma energy is 4.35 eV (4.7 across c and 3.5 along c). The plasmon is given for light polarised across c, where the crystal conducts best. That polarisation's ε₁ first rises through zero at 0.96 eV, but with an ε₂ of 9.9 that is too damped to count as a plasmon. The lowest zero that is sharp, or has little loss, is the plasmon at 11.70 eV.", "Up to 8 eV, the mean ε₂ of the transitions between bands has local peaks of 14 at 1.3 eV and 18 at 4.5 eV. For light polarised across c, the ε₂ of the transitions between bands is already over 1 at 0.3 eV, the lowest energy that is looked at, so no onset is given. A clear window, in which it stays under 1 just above the plasmon, is looked for only where the plasmon lies under 5 eV.", "At 633 nm, depending on the polarisation, it reflects 34% across c and 41% along c, a contrast of 8 points by the unrounded values.", "Between 0.5 and 5 eV, a small sphere of it in water absorbs with its most prominent peak at 0.90 eV, where its cross-section for each volume is 9.0 μm² per μm³ and ε is −3.3 + 9.5i for the polarisation that absorbs most. By 5 eV that cross-section has risen further, to 35. The sphere's plasmon needs ε₁ near −3.5 and a small ε₂.", "From 4.52 eV to 5.08 eV, ε₁ is negative for one polarisation and positive for another, and that is the widest of several such stretches. But to count as hyperbolic it has to be larger in size than ε₂ in both, and no such range is 0.05 eV wide. Within that stretch it comes nearest at 4.71 eV, where ε is −2.5 + 17i across c and 2.7 + 18i along c.", "The remaining notes are on the crystal's structure and ground state.", "The crystal lies 44 meV per atom above another structure of this formula, one from OQMD in space group P4/nmm."]}, "run_times": {"this_property": ["r²SCAN single point with independent-particle optics (6 atoms, 576 k-points, 116 bands, k·p interpolation between the k-points): 53 s on 4 vCPUs (Intel Xeon)."]}}